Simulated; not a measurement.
{"formula": "K4Ge(P2S6)2", "space_group": "C2/c", "property": "surface energy and band edges", "of": {"face": "(0 0 1)", "termination": "KS, with 2 S at 0.75 Å beneath it as cut"}, "method": {"name": "r²SCAN+rVV10 on a slab, with HSE06 for the band edges that are marked so", "program": "dft", "known_error": "In our tests on ten faces, ionisation energies were on average 0.4 eV off in HSE06 and 0.8 in r²SCAN, and up to 1.1 and 1.7 too low (MgO), and seven faces' affinities 0.3 and 0.4 eV off on average, and up to 0.9 and 1.2; the surface energy is untested."}, "notes": ["The cut breaks 12.9 K–S (3.36 to 3.45 Å) bonds per nm², for the two new faces together.", "The slab is bare and stoichiometric. A learned potential (PET-OMat) chose its cut and starting positions, from which r²SCAN+rVV10 relaxed it, with its middle held. A reconstruction may have been missed.", "The remaining notes are on the crystal's structure and ground state.", "The gap in r²SCAN+rVV10 is typically 20 to 30% too narrow, by our tests."], "structure": {"cell": {"a": 11.992, "b": 7.764, "c": 23.176, "beta": 99.81}, "sites": [["K", "8f", 0.0972, 0.0883, 0.1857], ["K", "8f", 0.1845, 0.4766, 0.545], ["Ge", "4e", 0, 0.541, 0.25], ["P", "8f", 0.0963, 0.2844, 0.8748], ["P", "8f", 0.1494, 0.437, 0.3839], ["S", "8f", 0.0409, 0.2999, 0.4199], ["S", "8f", 0.0678, 0.323, 0.6789], ["S", "8f", 0.0789, 0.2067, 0.9532], ["S", "8f", 0.1444, 0.3748, 0.2918], ["S", "8f", 0.1915, 0.1484, 0.8289], ["S", "8f", 0.1906, 0.0686, 0.5777]], "relaxed_in": "r²SCAN+rVV10", "starting_structure": "a measured one from the Crystallography Open Database", "slab": {"atoms": 84, "thickness_A": 45.7, "surface_cell": {"a": 7.14, "b": 7.14, "gamma": 114.2}}}, "values": {"surface_energy_J_per_m2": 0.21, "ionisation_energy_eV": 5.62, "electron_affinity_eV": 3.18, "ionisation_energy_hse06_eV": 6.05, "electron_affinity_hse06_eV": 2.88, "gap_at_face_eV": 2.44, "tensile_surface_stress_averaged_over_directions_N_per_m": 0.0, "outer_atoms_move_out_from_slab_middle_A": {"S": 0.0, "K": -0.27}}, "ground_state": {"method": "r²SCAN+rVV10", "program": "dft", "energy_above_hull_meV_per_atom": 0, "magnetic_order": "none"}, "run_times": {"this_property": ["The learned potential PET-OMat, first guess at the structure, which DFT may not use (42 atoms): 15 s on 4 vCPUs (AMD EPYC).", "The learned potential PET-OMat, screening and relaxations of candidate slabs, 4 runs: from 2.1 min (at most 128 atoms, 1 face) to 14 min (at most 128 atoms, 13 faces) on 16 vCPUs (AMD EPYC), summing to 28 min.", "r²SCAN+rVV10 relaxation in a fixed cell, 6 runs (cell with vacuum): from 42 s (42 atoms, 9 k-points, 7 steps) to 1.9 min (126 atoms, 3 k-points, 7 steps) on 16 vCPUs (AMD EPYC), summing to 7.0 min.", "r²SCAN+rVV10 single point, 12 runs: from 9 s (42 atoms, 12 k-points) to 55 s (126 atoms, 3 k-points, cell with vacuum) on 16 vCPUs (AMD EPYC), summing to 4.9 min.", "r²SCAN+rVV10 single point with band energies, 5 runs: from 11 s (42 atoms, 9 k-points, bands at 1 k-point) to 2.2 min (126 atoms, 3 k-points, bands at 11 k-points, cell with vacuum) on 16 vCPUs (AMD EPYC), summing to 5.7 min.", "HSE06 single point with band energies (42 atoms, 9 k-points, bands at 2 k-points): 40 s on 32 vCPUs (AMD EPYC).", "HSE06 single point, 3 runs (cell with vacuum): from 53 s (42 atoms, 4 k-points) to 3.2 min (84 atoms, 2 k-points) on 16 vCPUs (AMD EPYC), summing to 6.5 min.", "Together these used 14 vCPU-hours.", "These runs were for 3 cuts of its faces together."]}}